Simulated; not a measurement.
{"formula": "Hg3S2F2", "space_group": "I2_13", "property": "phonon spectrum", "method": {"name": "harmonic phonons by finite displacements in r²SCAN", "program": "The DFT code for the forces and phonopy 4.13 for the dynamical matrices, with our own scripts for the force constants, their interpolation and the sums", "known_error": "In our tests of r²SCAN on insulators without moments, the highest optical frequency at Γ, without any longitudinal shift, was typically 1.3% from the measured one (91 crystals) and the entropy at 298 K 1.2% (62), with nine in ten within about 6 and 4%, but one soft polar mode was 30% too low. Those tests had phonopy's usual interpolation, and not this one, which hasn't been tested against measurement. It's least sure for the softest sound waves, which it can make too stiff or too soft, and so for the displacements, above all in layers, chains or molecules."}, "notes": ["The force constants are from frozen waves at 3 distinct wavevectors, on a superlattice that is at least 14 Å across.", "The LO–TO splitting is from Born charges and ε∞ found by perturbation theory with r²SCAN.", "The optical frequencies at Γ are without the shift of the longitudinal modes.", "The sums over the modes are given whether or not the crystal survives to each temperature, and leave out anharmonicity and thermal expansion.", "An instability between the calculated wavevectors could be missed, as could a weak one to a uniform strain.", "The Debye temperature is that of a Debye spectrum with the same mean frequency, and can lie far from the usual one, which rests on the sound waves.", "The values leave out spin–orbit coupling.", "The remaining notes are on the crystal's structure and ground state.", "The gap in r²SCAN is typically 20 to 30% too narrow, by our tests."], "values": {"has_imaginary_modes": false, "highest_frequency_cm-1": 338, "optical_frequencies_at_gamma_cm-1": [22, 22, 22, 41, 41, 41, 44, 44, 48, 67, 67, 67, 90, 90, 90, 100, 116, 116, 116, 127, 127, 127, 137, 137, 139, 139, 139, 294, 294, 294, 296, 296, 306, 306, 306, 312, 322, 322, 322], "highest_longitudinal_frequency_at_gamma_cm-1": 331, "frequencies_at_zone_boundary_cm-1": {"N": [17, 20, 22, 28, 34, 42, 46, 48, 51, 54, 56, 61, 64, 65, 75, 79, 82, 90, 106, 114, 114, 122, 132, 134, 135, 139, 140, 149, 177, 187, 276, 281, 286, 289, 302, 303, 308, 313, 324, 330, 332, 337], "H": [24, 24, 31, 31, 31, 39, 44, 44, 44, 60, 60, 62, 62, 62, 70, 70, 70, 71, 103, 127, 127, 127, 137, 137, 138, 138, 138, 211, 211, 211, 287, 287, 287, 300, 300, 300, 305, 305, 320, 320, 320, 320]}, "dispersion_cm-1": {"(ζ, 0, 0)": {"ζ = 0": [0, 0, 0, 22, 22, 22, 41, 41, 42, 44, 44, 48, 67, 67, 77, 90, 90, 92, 100, 116, 116, 125, 127, 127, 131, 137, 137, 139, 139, 200, 294, 294, 296, 296, 297, 306, 306, 306, 312, 322, 322, 331], "ζ = 1/2*": [15, 20, 21, 28, 30, 37, 44, 45, 49, 51, 54, 56, 65, 68, 74, 79, 84, 86, 107, 112, 119, 123, 131, 133, 136, 136, 140, 167, 169, 202, 280, 284, 293, 298, 300, 304, 304, 313, 316, 321, 327, 337], "ζ = 1": [24, 24, 31, 31, 31, 39, 44, 44, 44, 60, 60, 62, 62, 62, 70, 70, 70, 71, 103, 127, 127, 127, 137, 137, 138, 138, 138, 211, 211, 211, 287, 287, 287, 300, 300, 300, 305, 305, 320, 320, 320, 320]}, "(ζ, ζ, 0)": {"ζ = 0": [0, 0, 0, 22, 22, 22, 41, 41, 42, 44, 44, 48, 67, 67, 77, 90, 90, 92, 100, 116, 116, 125, 127, 127, 131, 137, 137, 139, 139, 200, 294, 294, 296, 296, 297, 306, 306, 306, 312, 322, 322, 331], "ζ = 1/4*": [12, 19, 21, 23, 28, 34, 40, 45, 48, 49, 50, 53, 67, 69, 77, 82, 87, 91, 106, 109, 116, 122, 126, 132, 135, 138, 140, 144, 156, 196, 283, 286, 290, 293, 302, 303, 308, 313, 319, 324, 328, 335], "ζ = 1/2": [17, 20, 22, 28, 34, 42, 46, 48, 51, 54, 56, 61, 64, 65, 75, 79, 82, 90, 106, 114, 114, 122, 132, 134, 135, 139, 140, 149, 177, 187, 276, 281, 286, 289, 302, 303, 308, 313, 324, 330, 332, 337]}, "(ζ, ζ, ζ)": {"ζ = 0": [0, 0, 0, 22, 22, 22, 41, 41, 42, 44, 44, 48, 67, 67, 77, 90, 90, 92, 100, 116, 116, 125, 127, 127, 131, 137, 137, 139, 139, 200, 294, 294, 296, 296, 297, 306, 306, 306, 312, 322, 322, 331], "ζ = 1/2*": [17, 17, 29, 29, 43, 43, 46, 46, 59, 59, 61, 61, 65, 65, 81, 81, 84, 84, 114, 114, 115, 115, 126, 126, 135, 135, 152, 152, 173, 173, 277, 277, 282, 282, 296, 296, 323, 323, 329, 329, 334, 334], "ζ = 1": [24, 24, 31, 31, 31, 39, 44, 44, 44, 60, 60, 62, 62, 62, 70, 70, 70, 71, 103, 127, 127, 127, 137, 137, 138, 138, 138, 211, 211, 211, 287, 287, 287, 300, 300, 300, 305, 305, 320, 320, 320, 320]}}, "density_of_states": {"bin_width_cm-1": 20, "percent_of_modes": [3, 10, 14, 10, 5, 7, 14, 3, 2, 3, 0, 0, 0, 2, 10, 8, 9]}, "mean_frequency_cm-1": 149, "mean_frequency_by_element_cm-1": {"Hg": 71, "S": 277, "F": 138}, "debye_temperature_of_the_mean_frequency_K": 286, "widest_gap_cm-1": 65, "branch_groups": [{"branches": 18, "range_cm-1": [0, 92], "kinetic_energy_percent": {"Hg": 89}}, {"branches": 12, "range_cm-1": [100, 211], "kinetic_energy_percent": {"F": 90}}, {"branches": 12, "range_cm-1": [276, 338], "kinetic_energy_percent": {"S": 88}}], "zero_point_energy_meV_per_atom": 27.7, "vibrational_free_energy_meV_per_atom": {"50 K": 26, "100 K": 18, "200 K": -9, "298 K": -48, "600 K": -208, "1000 K": -481}, "vibrational_entropy_J_per_K_mol_atoms": {"50 K": 9.5, "100 K": 19.3, "200 K": 32.9, "298 K": 42.0, "600 K": 58.9, "1000 K": 71.5}, "isochoric_heat_capacity_J_per_K_mol_atoms": {"50 K": 11.2, "100 K": 17.1, "200 K": 21.9, "298 K": 23.4, "600 K": 24.5, "1000 K": 24.8}, "isochoric_specific_heat_at_298_K_J_per_g_K": 0.233, "mean_on_site_force_constant_N_per_m": {"Hg": 118, "S": 157, "F": 23}, "rms_displacement_along_one_axis_at_298_K_Å": {"Hg": 0.169, "S": 0.132, "F": 0.185}, "rms_displacement_along_one_axis_at_0_K_Å": {"Hg": 0.044, "S": 0.052, "F": 0.085}}, "structure": {"cell": {"a": 8.183}, "sites": [["Hg", "12b", 0.3278, 0, 0.25], ["S", "8a", 0.2887, 0.2887, 0.2887], ["F", "8a", 0.033, 0.033, 0.033]], "relaxed_in": "r²SCAN", "starting_structure": "a measured one from the Crystallography Open Database"}, "ground_state": {"method": "r²SCAN", "program": "dft", "energy_above_hull_meV_per_atom": 0, "magnetic_order": "none"}, "notes_on_the_results": {"notes": ["For the interpolation, each force constant, apart from the dipoles' part, which is summed by Ewald's method, is shared among its pair's periodic images, with weights that fall as the seventh power of their distance, and the shares are then adjusted to meet Born and Huang's conditions of rotational invariance and zero stress. That leaves the modes at the superlattice's own wavevectors as they were calculated.", "The zone's boundary is listed only where a wave doubles the cell. The softest mode there has 97% of its kinetic energy on Hg, and moves the atoms mostly across the wavevector. Hg moves furthest.", "The dispersion's lines are in the reciprocal axes of the conventional cell, and run from Γ up to the wave that doubles the primitive cell. A point with * is interpolated, which is least sure for the lowest branches, and can make a real mode imaginary, or an imaginary one real. At ζ = 0 the longitudinal modes have their shift for that direction."]}, "run_times": {"this_property": ["r²SCAN single point (14 atoms, 128 k-points): 17 s on 4 vCPUs (AMD EPYC).", "r²SCAN single point, 33 runs: from 12 s (14 atoms, 128 k-points) to 40 s (28 atoms, 64 k-points) on 16 vCPUs (AMD EPYC), summing to 13 min.", "r²SCAN DFPT permittivity and Born charges with their ground state (14 atoms, 4×4×4 k-mesh, further k-points of its own for the field's response): 18 s on 16 vCPUs (AMD EPYC).", "phonopy, phonon spectrum and thermal properties from given force constants (14 atoms): 3 s on 4 vCPUs (AMD EPYC).", "phonopy, phonon spectrum and thermal properties from given force constants (14 atoms): 10 s on 1 vCPU (Intel Xeon).", "phonopy, phonon density of states from given force constants (14 atoms): 2 s on 1 vCPU (Intel Xeon).", "phonopy, phonon dispersion from given force constants (14 atoms): 1 s on 1 vCPU (Intel Xeon).", "Together these used 3.6 vCPU-hours."]}}